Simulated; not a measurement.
{"formula": "CdSiO3", "space_group": "P2_1/c", "property": "relaxed structure and ground state", "method": {"name": "vdW-DF3-opt2", "program": "VASP 6.6.1", "in_general": "The crystal is relaxed with density functional theory in VASP, a plane-wave PAW code, using vdW-DF3-opt2, a nonlocal van der Waals functional, with spin. DFT starts from a learned potential's guess (PET-MAD or PET-OMat) where that lies near the starting structure, and from the starting structure too where the guess goes far. A few collinear magnetic orders are tried wherever a moment survives, and the relaxation keeps the starting symmetry unless such an order lowers it. All this is at 0 K, for perfectly ordered crystals, without zero-point energy, spin–orbit coupling or a Hubbard U. VASP gives the energies, forces and stresses, and our own optimiser moves the atoms and the cell, with the stress corrected for the finite cutoff."}, "values": {"volume_Å3_per_atom": 12.82, "density_g_per_cm3": 4.88, "formation_energy_eV_per_atom": -2.26, "band_gap_eV": 2.62, "least_direct_gap_eV": 2.66, "magnetic_order": "none"}, "structure": {"cell": {"a": 6.989, "b": 7.309, "c": 15.114, "beta": 94.71}, "sites": [["Cd", "4e", 0.0097, 0.1239, 0.2481], ["Cd", "4e", 0.2496, 0.6278, 0.5989], ["Cd", "4e", 0.2533, 0.12, 0.6017], ["Si", "4e", 0.2395, 0.1622, 0.9102], ["Si", "4e", 0.2401, 0.5889, 0.9103], ["Si", "4e", 0.4552, 0.6234, 0.3004], ["O", "4e", 0.0426, 0.1253, 0.8459], ["O", "4e", 0.0421, 0.6279, 0.848], ["O", "4e", 0.225, 0.1205, 0.0139], ["O", "4e", 0.2292, 0.6289, 0.015], ["O", "4e", 0.3037, 0.1241, 0.401], ["O", "4e", 0.305, 0.624, 0.2126], ["O", "4e", 0.3144, 0.1251, 0.2051], ["O", "4e", 0.4169, 0.6979, 0.8661], ["O", "4e", 0.4176, 0.0553, 0.8655]], "relaxed_in": "vdW-DF3-opt2", "starting_structure": "a measured one from the Crystallography Open Database", "before_relaxation": {"space_group": "P2_1/c", "cell": {"a": 6.946, "b": 7.256, "c": 15.07, "beta": 94.79}, "sites": [["Cd", "4e", 0.0123, 0.1239, 0.2485], ["Cd", "4e", 0.2496, 0.6279, 0.5987], ["Cd", "4e", 0.2537, 0.1199, 0.6015], ["Si", "4e", 0.2385, 0.1612, 0.9101], ["Si", "4e", 0.2394, 0.5902, 0.9106], ["Si", "4e", 0.4539, 0.6233, 0.3014], ["O", "4e", 0.0431, 0.1232, 0.8463], ["O", "4e", 0.0428, 0.6305, 0.8491], ["O", "4e", 0.2259, 0.1201, 0.0132], ["O", "4e", 0.2314, 0.6289, 0.0148], ["O", "4e", 0.2977, 0.1239, 0.4004], ["O", "4e", 0.3046, 0.6241, 0.2141], ["O", "4e", 0.3173, 0.1255, 0.2045], ["O", "4e", 0.4158, 0.6982, 0.8667], ["O", "4e", 0.4167, 0.0551, 0.8659]]}}, "measured": ["Measured at an unlisted temperature: a = 6.946 Å, b = 7.256 Å, c = 15.070 Å and β = 94.79° (Weil, Acta Crystallographica E, 2005; COD 2206022). The relaxed volume is 1.7% larger. In the measured cell, the relaxed fractional coordinates put every atom within 0.05 Å of its measured place."], "notes_on_the_results": {"notes": ["Relaxed CdSiO₃: space group P2_1/c, 60 atoms in the primitive cell, 12.82 Å³ per atom, 4.88 g/cm³", "Neighbours: Cd1, Cd2 and Cd3 have 6 O at 2.18 to 2.51 Å [CdO₆ octahedron, uneven bonds, angles 64 to 110°; more O from 2.96 Å]. Si1, Si2 and Si3 have 4 O at 1.61 to 1.68 Å [SiO₄ tetrahedron, angles 101 to 122°]. O1, O2, O6 and O7 have 1 Si at 1.62 to 1.64 Å and 3 Cd at 2.26 to 2.51 Å. O3 and O4 have 1 Si at 1.61 to 1.62 Å and 2 Cd at 2.18 to 2.31 Å. O5 has 2 Si at 1.63 Å (146° apart). O8 and O9 have 2 Si at 1.66 to 1.68 Å (140 to 141° apart) and 1 Cd at 2.39 to 2.40 Å. The shortest Cd–Si distance is 3.06 Å, Si–Si 3.12 Å and Cd–Cd 3.45 Å.", "Formation energy: −2.260 eV per atom, from hcp Cd (space group P6_3/mmc), Si (space group Fd-3m) and O₂ molecules.", "Magnetism: no moments survive from a start with parallel spins.", "Band gap (vdW-DF3-opt2): 2.62 eV, indirect, from a point near k = (0.42, 0, 0.42) to Γ. The least direct gap is 2.66 eV, at Γ. Here k is in the reciprocal axes of the conventional cell."]}, "run_times": {"this_calculation": ["The learned potential PET-MAD, first guess at the structure, which DFT may not use (60 atoms): 13 s on 4 vCPUs (Intel Xeon).", "VASP, vdW-DF3-opt2 single point, 2 runs (60 atoms): 5.9 min (8 k-points, spin-polarised, light settings) and 8.2 min (24 k-points) on 32 vCPUs.", "The learned potential PET-OMat, finite-difference Hessian to precondition DFT's relaxation (60 atoms): 15 s on 4 vCPUs (Intel Xeon).", "VASP, vdW-DF3-opt2 relaxation (60 atoms, 8 k-points, 3 steps): 9.9 min on 32 vCPUs (Intel Xeon).", "VASP, vdW-DF3-opt2 single point with band energies (60 atoms, 18 k-points, bands at 96 k-points): 45 min on 32 vCPUs (AMD EPYC).", "Together these used 37 vCPU-hours."]}}